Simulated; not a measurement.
{"formula": "La3Re2O10", "space_group": "C2/m", "property": "infrared spectrum", "method": {"name": "r²SCAN, from the harmonic vibrations at Γ and the Born charges, with those charges from Berry phases, and with the electronic permittivity in HSE06", "program": "dft", "known_error": "In our tests of r²SCAN on 200 measured infrared and Raman lines of 41 crystals, half of the frequencies were within 1.6% and nine in ten within 7%, soft ones worst, but no intensity was compared with a measurement; none of those tests was on a magnet."}, "notes": ["In our tests HSE06's electronic permittivity was 5% below the measured one in MnO, and 7 to 25% below PBEsol+U's in four oxides.", "By symmetry, the optical modes are 12Ag + 9Bg, seen in Raman spectra alone; and 8Au + 13Bu, seen in infrared spectra alone.", "Only a few kinds of bond are examined in naming a mode's motion, so it may also stretch others.", "The magnetic order has less symmetry than the atoms, and the modes are averaged over its domains, so any splitting that it causes is left out.", "The lines are at their harmonic, transverse frequencies. Stability away from Γ wasn't calculated. Intensities are areas, averaged over directions and for a mole of the formula as it's written. A relative one has the largest as 100, and is null where symmetry forbids the line. Brackets give the direction of the field that is absorbed. Only the main shares of the kinetic energy are given.", "The values leave out spin–orbit coupling.", "The remaining notes are on the crystal's structure and ground state.", "r²SCAN can choose the wrong magnetic order, or give one to a crystal that really has none."], "caution": "The crystal's structure or ground state is in some doubt; see the notes after the results.", "values": {"infrared_active_lines": 21, "strongest_line_cm-1": 633, "its_intensity_km_per_mol": 2656, "total_intensity_km_per_mol": 16294, "highest_polar_longitudinal_frequency_cm-1": 777, "lines": [{"frequency_cm-1": 72, "symmetry": "Bg", "relative_intensity": null, "raman_active": true, "kinetic_energy": "O 48%, La 45%"}, {"frequency_cm-1": 95, "symmetry": "Bu (⊥ b)", "relative_intensity": 0, "raman_active": false, "kinetic_energy": "La 91%"}, {"frequency_cm-1": 95, "symmetry": "Bg", "relative_intensity": null, "raman_active": true, "kinetic_energy": "O 45%, La 43%"}, {"frequency_cm-1": 109, "symmetry": "Au (∥ b)", "relative_intensity": 2, "raman_active": false, "kinetic_energy": "La 94%"}, {"frequency_cm-1": 112, "symmetry": "Bu (⊥ b)", "relative_intensity": 10, "raman_active": false, "kinetic_energy": "La 66%, Re 26%"}, {"frequency_cm-1": 113, "symmetry": "Bg", "relative_intensity": null, "raman_active": true, "kinetic_energy": "La 73%, O 19%"}, {"frequency_cm-1": 126, "symmetry": "Bu (⊥ b)", "relative_intensity": 25, "raman_active": false, "kinetic_energy": "La 59%, Re 24%, O 17%"}, {"frequency_cm-1": 132, "symmetry": "Au (∥ b)", "relative_intensity": 27, "raman_active": false, "kinetic_energy": "La 45%, O 35%, Re 20%"}, {"frequency_cm-1": 134, "symmetry": "Ag", "relative_intensity": null, "raman_active": true, "kinetic_energy": "Re 49%, La 46%"}, {"frequency_cm-1": 157, "symmetry": "Bu (⊥ b)", "relative_intensity": 24, "raman_active": false, "kinetic_energy": "La 83%"}, {"frequency_cm-1": 170, "symmetry": "Bg", "relative_intensity": null, "raman_active": true, "kinetic_energy": "Re 40%, La 35%, O 25%", "motion": "turns Re₂O₁₀ groups"}, {"frequency_cm-1": 179, "symmetry": "Ag", "relative_intensity": null, "raman_active": true, "kinetic_energy": "O 44%, La 36%, Re 20%"}, {"frequency_cm-1": 198, "symmetry": "Au (∥ b)", "relative_intensity": 12, "raman_active": false, "kinetic_energy": "O 81%", "motion": "bends Re₂O₁₀ groups"}, {"frequency_cm-1": 236, "symmetry": "Ag", "relative_intensity": null, "raman_active": true, "kinetic_energy": "O 58%, Re 24%, La 18%", "motion": "bends Re₂O₁₀ groups"}, {"frequency_cm-1": 239, "symmetry": "Bg", "relative_intensity": null, "raman_active": true, "kinetic_energy": "O 85%", "motion": "bends Re₂O₁₀ groups"}, {"frequency_cm-1": 257, "symmetry": "Bu (⊥ b)", "relative_intensity": 20, "raman_active": false, "kinetic_energy": "O 84%", "motion": "bends Re₂O₁₀ groups"}, {"frequency_cm-1": 259, "symmetry": "Ag", "relative_intensity": null, "raman_active": true, "kinetic_energy": "Re 83%, O 17%", "motion": "bends Re₂O₁₀ groups"}, {"frequency_cm-1": 266, "symmetry": "Bu (⊥ b)", "relative_intensity": 48, "raman_active": false, "kinetic_energy": "O 81%, Re 18%", "motion": "bends Re₂O₁₀ groups"}, {"frequency_cm-1": 270, "symmetry": "Au (∥ b)", "relative_intensity": 7, "raman_active": false, "kinetic_energy": "O 95%", "motion": "bends Re₂O₁₀ groups"}, {"frequency_cm-1": 302, "symmetry": "Bg", "relative_intensity": null, "raman_active": true, "kinetic_energy": "O 90%", "motion": "bends Re₂O₁₀ groups"}, {"frequency_cm-1": 306, "symmetry": "Bu (⊥ b)", "relative_intensity": 30, "raman_active": false, "kinetic_energy": "O 88%", "motion": "bends Re₂O₁₀ groups"}, {"frequency_cm-1": 341, "symmetry": "Au (∥ b)", "relative_intensity": 34, "raman_active": false, "kinetic_energy": "O 86%", "motion": "bends Re₂O₁₀ groups"}, {"frequency_cm-1": 348, "symmetry": "Ag", "relative_intensity": null, "raman_active": true, "kinetic_energy": "O 94%", "motion": "bends Re₂O₁₀ groups"}, {"frequency_cm-1": 364, "symmetry": "Ag", "relative_intensity": null, "raman_active": true, "kinetic_energy": "O 97%", "motion": "bends Re₂O₁₀ groups"}, {"frequency_cm-1": 379, "symmetry": "Bu (⊥ b)", "relative_intensity": 37, "raman_active": false, "kinetic_energy": "O 90%", "motion": "bends Re₂O₁₀ groups"}, {"frequency_cm-1": 415, "symmetry": "Au (∥ b)", "relative_intensity": 53, "raman_active": false, "kinetic_energy": "O 91%", "motion": "bends Re₂O₁₀ groups"}, {"frequency_cm-1": 428, "symmetry": "Bg", "relative_intensity": null, "raman_active": true, "kinetic_energy": "O 98%", "motion": "bends Re₂O₁₀ groups"}, {"frequency_cm-1": 455, "symmetry": "Ag", "relative_intensity": null, "raman_active": true, "kinetic_energy": "O 93%"}, {"frequency_cm-1": 468, "symmetry": "Bu (⊥ b)", "relative_intensity": 4, "raman_active": false, "kinetic_energy": "O 99%", "motion": "stretches La–O"}, {"frequency_cm-1": 475, "symmetry": "Bg", "relative_intensity": null, "raman_active": true, "kinetic_energy": "O 97%", "motion": "bends Re₂O₁₀ groups"}, {"frequency_cm-1": 489, "symmetry": "Au (∥ b)", "relative_intensity": 15, "raman_active": false, "kinetic_energy": "O 98%", "motion": "bends Re₂O₁₀ groups"}, {"frequency_cm-1": 502, "symmetry": "Ag", "relative_intensity": null, "raman_active": true, "kinetic_energy": "O 100%"}, {"frequency_cm-1": 526, "symmetry": "Bu (⊥ b)", "relative_intensity": 25, "raman_active": false, "kinetic_energy": "O 98%", "motion": "stretches Re–O"}, {"frequency_cm-1": 540, "symmetry": "Ag", "relative_intensity": null, "raman_active": true, "kinetic_energy": "O 98%", "motion": "stretches Re–O antisymmetrically"}, {"frequency_cm-1": 564, "symmetry": "Bu (⊥ b)", "relative_intensity": 23, "raman_active": false, "kinetic_energy": "O 98%", "motion": "stretches Re–O antisymmetrically"}, {"frequency_cm-1": 602, "symmetry": "Ag", "relative_intensity": null, "raman_active": true, "kinetic_energy": "O 96%", "motion": "stretches Re–O antisymmetrically"}, {"frequency_cm-1": 628, "symmetry": "Bg", "relative_intensity": null, "raman_active": true, "kinetic_energy": "O 92%", "motion": "stretches Re–O antisymmetrically"}, {"frequency_cm-1": 630, "symmetry": "Bu (⊥ b)", "relative_intensity": 75, "raman_active": false, "kinetic_energy": "O 95%", "motion": "stretches Re–O"}, {"frequency_cm-1": 633, "symmetry": "Au (∥ b)", "relative_intensity": 100, "raman_active": false, "kinetic_energy": "O 92%", "motion": "stretches Re–O antisymmetrically"}, {"frequency_cm-1": 636, "symmetry": "Ag", "relative_intensity": null, "raman_active": true, "kinetic_energy": "O 99%", "motion": "stretches Re–O symmetrically"}, {"frequency_cm-1": 648, "symmetry": "Bu (⊥ b)", "relative_intensity": 41, "raman_active": false, "kinetic_energy": "O 94%", "motion": "stretches Re–O"}, {"frequency_cm-1": 794, "symmetry": "Ag", "relative_intensity": null, "raman_active": true, "kinetic_energy": "O 99%", "motion": "stretches Re–O symmetrically"}]}, "structure": {"cell": {"a": 7.898, "b": 7.853, "c": 7.134, "beta": 115.21}, "sites": [["La", "2a", 0, 0, 0], ["La", "4h", 0, 0.2581, 0.5], ["Re", "4i", 0.3659, 0, 0.8257], ["O", "4i", 0.0963, 0, 0.7195], ["O", "4i", 0.3289, 0, 0.5294], ["O", "4i", 0.354, 0, 0.096], ["O", "8j", 0.1336, 0.2648, 0.2122]], "relaxed_in": "r²SCAN", "starting_structure": "a measured one from the Crystallography Open Database"}, "ground_state": {"method": "r²SCAN", "program": "dft", "energy_above_hull_meV_per_atom": 0, "magnetic_order": "antiferromagnetic"}, "notes_on_the_results": {"notes": ["The Born charges, as means over directions and each element's atoms, are 4.66 for La, 5.30 for Re and −2.46 for O. A line's dipole needn't follow from the mean Born charges, since their principal values run from 2.44 to 5.91 for La and from −4.42 to −1.03 for O.", "The remaining notes are on the crystal's structure and ground state.", "In r²SCAN, a gap as narrow as this crystal's is often half the real one, or less."]}, "run_times": {"this_property": ["r²SCAN finite-difference Γ-point phonons with their ground state (30 atoms, 105 k-points, spin-polarised): 1.9 h on 16 vCPUs (AMD EPYC).", "r²SCAN single point with Berry-phase polarisation, 46 runs (30 atoms, 140 k-points, spin-polarised): 34 s to 2.0 min each on 16 vCPUs (AMD EPYC), summing to 73 min.", "HSE06 single point (30 atoms, 24 k-points, spin-polarised): 86 s on 16 vCPUs (AMD EPYC).", "HSE06 DFPT permittivity and Born charges with their ground state (30 atoms, 24 k-points, spin-polarised): 80 min on 32 vCPUs (AMD EPYC).", "Together these used 92 vCPU-hours."]}}